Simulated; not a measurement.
{"formula": "C16H18N4Na2O12V2", "space_group": "P-1", "property": "magnetic ground state among collinear orders", "method": {"name": "r²SCAN+rVV10", "program": "dft", "known_error": "On insulators without a U in our tests, it told rightly whether a magnet has a net moment or is an antiferromagnet in 124 of 135, missed measured ordered moments by 0.4 μB on average, and gave an order to 9 of 22 that really have none. Its competing phases and elements may have used one too. Put on one zero, their energies agreed within 0.13 meV per atom in nine of ten, but about one magnetic run in fifty ended in another state."}, "notes": ["The gap in r²SCAN+rVV10 is typically 20 to 30% too narrow, by our tests."], "values": {"magnetic_order": "none", "kind_of_order_is_decided_in_this_method": true, "net_moment_μB_per_formula_unit": 0.0}, "structure": {"cell": {"a": 7.81, "b": 8.335, "c": 8.951, "alpha": 84.66, "beta": 69.42, "gamma": 79.64}, "sites": [["Na", "2i", 0.0517, 0.4075, 0.1563], ["V", "2i", 0.263, 0.7706, 0.2258], ["C", "2i", 0.0491, 0.5702, 0.4657], ["C", "2i", 0.1808, 0.8962, 0.566], ["C", "2i", 0.2679, 0.035, 0.5044], ["C", "2i", 0.2833, 0.1412, 0.6109], ["C", "2i", 0.3365, 0.0703, 0.3377], ["C", "2i", 0.3631, 0.2793, 0.5545], ["C", "2i", 0.4192, 0.2104, 0.2818], ["C", "2i", 0.4312, 0.3127, 0.3898], ["O", "2i", 0.112, 0.5933, 0.312], ["O", "2i", 0.1064, 0.1666, 0.0348], ["O", "2i", 0.175, 0.818, 0.0807], ["O", "2i", 0.2098, 0.5428, 0.9213], ["O", "2i", 0.3199, 0.9763, 0.2354], ["O", "2i", 0.4627, 0.656, 0.1595], ["N", "2i", 0.0669, 0.6659, 0.5644], ["N", "2i", 0.1616, 0.7882, 0.4785], ["H", "2i", 0.0139, 0.1578, -0.0133], ["H", "2i", 0.1231, 0.878, 0.6953], ["H", "2i", 0.163, 0.0557, 0.0496], ["H", "2i", 0.2264, 0.6431, 0.9595], ["H", "2i", 0.2317, 0.113, 0.7382], ["H", "2i", 0.3307, 0.472, 0.8918], ["H", "2i", 0.3739, 0.3601, 0.6376], ["H", "2i", 0.4715, 0.2358, 0.154], ["H", "2i", 0.4936, 0.4214, 0.345]], "relaxed_in": "r²SCAN+rVV10", "starting_structure": "a measured one from the Crystallography Open Database"}, "ground_state": {"method": "r²SCAN+rVV10", "program": "dft", "energy_above_hull_meV_per_atom": 192}, "notes_on_the_results": {"notes": ["No moments survive from a start with parallel spins."]}}